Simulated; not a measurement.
{"formula": "BiMnRuO6", "space_group": "P4_2nm", "property": "relaxed structure and formation energy", "method": {"name": "r²SCAN+U (U = 1.7 eV on Mn)", "program": "dft", "known_error": "On oxides and halides with a U in our tests, it missed measured formation enthalpies by 0.03 eV per atom and volumes by 1% on average. Its competing phases and elements may have used any of our builds. Put on one zero, their energies agreed within 0.13 meV per atom in nine of ten, but about one magnetic run in fifty ended in another state."}, "notes": ["A learned potential took the relaxation's first steps, and DFT finished it. No distortion of lower symmetry was looked for, except any that an order of spins or orbitals brings, so the crystal may be unstable against one.", "The hull is built from a list of measured and predicted phases of these elements, in the same method. Most of those were relaxed by a learned potential and then loosely by DFT, which in a few left the potential's cell as it was.", "The energies of the metals with a U, and of O₂, F₂ and Cl₂, each have a shift that is fitted to measured formation enthalpies.", "The states at the Fermi level are averaged over about 0.1 eV.", "A label such as O1 counts that element's sites, in the structure's order.", "The magnetic orders were compared without spin–orbit coupling, which is strong on Ru, and can change which is lowest.", "r²SCAN+U can choose the wrong magnetic order, or give one to a crystal that really has none."], "caution": "Some of these results are doubtful; see the notes after them.", "structure": {"cell": {"a": 4.768, "c": 9.416}, "sites": [["Bi", "2a", 0, 0, 0], ["Mn", "2a", 0, 0, 0.3329], ["Ru", "2a", 0, 0, 0.6665], ["O", "4c", 0.1761, 0.1761, 0.4946], ["O", "4c", 0.1911, 0.1911, 0.813], ["O", "4c", 0.2041, 0.2041, 0.1764]], "relaxed_in": "r²SCAN+U (U = 1.7 eV on Mn)", "before_relaxation": {"source": "a calculated one from the Alexandria database", "space_group": "P4_2nm", "cell": {"a": 4.864, "c": 9.554}, "sites": [["Bi", "2a", 0, 0, 0], ["Mn", "2a", 0, 0, 0.3325], ["Ru", "2a", 0, 0, 0.6658], ["O", "4c", 0.1741, 0.1741, 0.4951], ["O", "4c", 0.1908, 0.1908, 0.8082], ["O", "4c", 0.205, 0.205, 0.1765]]}}, "values": {"formation_energy_eV_per_atom": -1.389, "energy_above_hull_meV_per_atom": 116, "band_gap_eV": 0.0, "states_at_fermi_level_per_eV_per_atom": 0.06, "unenhanced_sommerfeld_coefficient_mJ_per_K2_per_mol_of_atoms": 0.15, "density_g_per_cm3": 7.15, "volume_Å3_per_atom": 11.89, "magnetic_order": "ferrimagnetic", "kind_of_order_is_decided_in_this_method": false, "net_moment_μB_per_formula_unit": 1.96, "formation_energy_with_spin_orbit_eV_per_atom": -1.336, "band_gap_with_spin_orbit_eV": 0.0, "states_at_fermi_level_with_spin_orbit_per_eV_per_atom": 0.07, "dimensions_of_bonding": 3, "is_polar": true, "nearest_neighbours_Å": {"Ru–O": 1.89, "Mn–O": 1.93, "Bi–O": 2.16}, "neighbours": {"Bi": "6 O (2 at 2.16 and 4 at 2.18 Å) [BiO₆ octahedron, angles 72 to 104°]", "Mn": "6 O (2 at 1.93, 2 at 2.02 and 2 at 2.09 Å) [MnO₆ octahedron, angles 76 to 99°]", "Ru": "6 O (2 at 1.89, 2 at 2.00 and 2 at 2.01 Å) [RuO₆ octahedron, angles 73 to 101°]", "O1": "1 Mn at 1.93 Å, 1 Ru at 2.01 Å and 1 Bi at 2.18 Å", "O2": "1 Ru at 1.89 Å, 1 Mn at 2.09 Å and 1 Bi at 2.18 Å", "O3": "1 Ru at 2.00 Å, 1 Mn at 2.02 Å and 1 Bi at 2.16 Å"}, "shortest_distances_of_other_pairs_Å": {"Bi–Mn": 3.13, "Bi–Ru": 3.14, "Mn–Ru": 3.14}, "lowest_mixture_of_other_formulas": [{"formula": "BiRuO4", "space_group": "P2_1/c", "share_of_atoms": 0.5, "formation_energy_eV_per_atom": -1.292, "structure_is_from": "Alexandria"}, {"formula": "BiMn2O6", "space_group": "P-31m", "share_of_atoms": 0.25, "formation_energy_eV_per_atom": -1.649, "structure_is_from": "Alexandria"}, {"formula": "Mn2RuO6", "space_group": "P4_2/mnm", "share_of_atoms": 0.25, "formation_energy_eV_per_atom": -1.667, "structure_is_from": "our own calculations"}], "energy_above_that_mixture_meV_per_atom": 85}, "notes_on_the_results": {"notes": ["The values with spin–orbit coupling rest on a further run, with no atom moved and the spins started along c. All the others leave it out. In our tests on four compounds of Pb, formation energies lay 0.12 eV per atom below measured enthalpies on average without the coupling, and 0.03 below with it. The coupling's change in the states at the Fermi level is only rough, above all near a band's edge, since its tetrahedra aren't corrected for the bands' curvature.", "Through its 6 O, Bi shares edges with 1 Mn and 1 Ru, and corners with 4 Mn and 4 Ru. Through its 6 O, Mn shares edges with 1 Bi and 1 Ru, and corners with 4 Bi and 4 Ru. Through its 6 O, Ru shares edges with 1 Bi and 1 Mn, and corners with 4 Bi and 4 Mn.", "The formation energy is relative to rhombohedral Bi, Mn's fitted energy, hcp Ru and O₂'s fitted energy.", "The crystal lies 116 meV per atom above another structure of this formula, one from our own calculations in space group P312. That structure has a formation energy of −1.505 eV per atom and 12.2 Å³ per atom, and is listed with 9 atoms in its primitive cell. On its own mesh of k-points, that structure's gap is 0.9 eV in r²SCAN+U (a full calculation may find another magnetic order, and a gap that differs by about 1 eV).", "The magnetic order is undecided, since the lowest states are too close to rank with confidence.", "The gap depends on the order: in r²SCAN+U and on the same k-points, another state, with opposed spins and no net moment, has a gap of 0.22 eV.", "Occupations of the d shells' natural orbitals, out of 1 for each spin, with U = 1.7 eV on Mn: Mn, majority 0.99 × 3, 0.93, 0.51 and minority 0.22, 0.15, 0.08 × 2, 0.05.", "The electrons with a U may settle in several states, and this is the lowest that a search found in this cell.", "It has no gap, as the valence and conduction bands overlap, by at least 0.37 eV.", "With spin–orbit coupling it has no gap, as the valence and conduction bands, of both spins together, overlap by at least 0.35 eV. Without it there is none, as they overlap by at least 0.37 eV. The two overlaps come from different k-points, so a change in them needn't all be the coupling's.", "The crystal comes out as a metal with its U, which suits insulators: a U favours moments, and an order of charges or orbitals that would open a gap can be missed.", "In r²SCAN+U, opposed spins were also started from a structure in which octahedra of Mn had been given a Jahn–Teller distortion. Of those four starts, the lowest that still had large spins opposed to each other relaxes to a state that is antiferromagnetic, with a gap of about 0.2 eV on its k-mesh, and lies 16 meV per Mn or Ru atom above the ground state.", "r²SCAN+U can leave a compound of trivalent Mn without a gap, and in another magnetic order, where the real one is an insulating antiferromagnet."]}, "run_times": {"relaxation_and_ground_state": ["The learned potential PET-OMat, first guess at the structure, which DFT may not use (18 atoms): 8 s on 4 vCPUs (Intel Xeon).", "r²SCAN+U single point, 13 runs (18 atoms, spin-polarised): from 13 s (32 k-points, light settings) to 35 s (100 k-points, light settings) on 4 vCPUs (AMD EPYC), summing to 5.6 min.", "r²SCAN+U single point, 13 runs (spin-polarised): from 13 s (36 atoms, 75 k-points, light settings) to 2.5 min (36 atoms, 256 k-points) on 16 vCPUs (AMD EPYC), summing to 7.3 min.", "r²SCAN+U search for the lowest filling of the orbitals, 2 runs (18 atoms, 18 k-points, spin-polarised, light settings): 20 to 36 s each on 4 vCPUs (AMD EPYC).", "r²SCAN+U relaxation, 4 runs (spin-polarised): from 30 s (18 atoms, 192 k-points, 7 steps) to 77 s (36 atoms, 54 k-points, 8 steps) on 16 vCPUs (AMD EPYC), summing to 3.1 min.", "r²SCAN+U single point with band energies, 5 runs (18 atoms, 512 k-points, spin-polarised): from 23 s (bands at 16 k-points) to 86 s (bands at 339 k-points) on 16 vCPUs (AMD EPYC), summing to 3.5 min.", "r²SCAN+U single point with density of states (18 atoms, 108 k-points, 864-point k-mesh for the density of states, spin-polarised): 23 s on 16 vCPUs (AMD EPYC).", "r²SCAN+U+SOC single point with density of states (18 atoms, 108 k-points, 864-point k-mesh for the density of states): 64 s on 16 vCPUs (AMD EPYC).", "r²SCAN+U+SOC single point with band energies (18 atoms, 108 k-points, bands at 17 k-points): 29 s on 16 vCPUs (AMD EPYC).", "r²SCAN+U single point, 7 runs (spin-polarised): from 13 s (18 atoms, 100 k-points, light settings) to 29 s (18 atoms, 150 k-points, light settings) on 16 vCPUs (Intel Xeon), summing to 2.4 min.", "r²SCAN+U relaxation (18 atoms, 100 k-points, spin-polarised, 8 steps): 50 s on 16 vCPUs (Intel Xeon).", "Together these used 5.5 vCPU-hours."]}}